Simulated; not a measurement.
{"fragment": "Ru(Me-amd)(CO)", "formula": "RuC5H9N2O", "abbreviations": {"Me-amd": "N,N'-dimethylacetamidinate, C4H9N2"}, "face": "RuAl(100)", "about": "Part of a network of reactions for the thermal atomic layer deposition of RuAl on itself. The slab was cut from the crystal at rev-vdW-DF2's lattice (a = 2.993 Å), and is 8.8 Å thick, with its lowest 57% of atoms held and Al outermost. In rev-vdW-DF2 it had the lowest surface energy of 8 endings of 5 low-index faces that aren't polar, each in its smallest cell, at chemical potentials midway between those of the film's equilibria with its two neighbouring solids. In rev-vdW-DF2's tests of this slab with Cl, CO and an adatom, a finer k-mesh than the energies' moved an energy of adsorption by up to 0.02 eV (0.9%), a wider cell (where the site was the same) by 0.02 eV (0.9%), and more held layers by 0.02 eV (1.2%), where the percentages are of those energies' mean size.", "method": "Plane-wave PAW DFT. rev-vdW-DF2 made the structures and vibrations, from starts that learned potentials proposed, and r²SCAN+rVV10, optB88-vdW and RPBE are single points on those structures. optB88-vdW is close kin to rev-vdW-DF2, so their agreement shows little, and RPBE has no dispersion, so it binds large fragments too weakly. A star marks what is adsorbed. Each fragment is alone in its cell on a clean face, where a film that grows is crowded and rough. Energies are electronic, with no zero-point energy unless they say so. The slab is Al48Ru36, with its lowest 48 atoms held, in a cell of 1.07 nm² by 27.5 Å, with a dipole correction. Its k-mesh is 2×2 shifted for structures and 3×3 for energies, which are extrapolated from a Gaussian smearing of 0.2 eV. Each energy had a search for lower electronic states. rev-vdW-DF2's also tested for a magnet, and the other methods have spin only where it found one. Free molecules and solids were relaxed in rev-vdW-DF2 too, in cells and meshes of their own, and each method has one cutoff for them and the slab. Atoms count as bonded within 1.22 times the sum of their covalent radii plus 0.1 Å, and hollows of different stacking aren't told apart. Wavenumbers are with the slab held still, so by the reduced mass the stretch of a bond to one of its atoms is too low, by up to about half where that atom is much the lighter.", "search": "The learned potential PET-MAD relaxed 112 starts, which were made by docking it at random sites. It then tried 96 changes to the lowest. Another learned potential relaxed 144 more starts. DFT relaxed 3 of the proposed structures.", "known_errors": ["Against 9 binding energies of H, O and small molecules on Ru, Rh and Ir, derived from measurements, the mean absolute error was 0.33 eV (29% of the mean size) in rev-vdW-DF2, 0.49 (43%) in r²SCAN+rVV10, 0.33 (29%) in optB88-vdW and 0.29 (25%) in RPBE. In rev-vdW-DF2, all of them were too strong. RPBE's error is mostly that of NH₃ and two alkanes, which it binds too weakly or not at all. In rev-vdW-DF2, 7 differences between them of over 0.2 eV (0.61 on average) were 25% off, and 100% had the right sign. So rev-vdW-DF2 missed our pass mark (0.2 eV and 25%, with differences under 50% off and 85% right in sign). Trends between faces are barely tested. No measured case had a halogen, a precursor or a large ligand, or was on Mo or a compound.", "In all 26 whole reactions that were checked against tabulated enthalpies (of metal halides, carbonyls and RuO₄), all four methods put the way from the gaseous precursor to the film too far uphill, by a mean 1.6 to 1.9 eV a molecule (47% to 57% of the mean size). Their spread doesn't show this error, and how it's shared among the steps is unknown.", "A random 75 early fragments were searched again, about three times as hard and from another seed. In rev-vdW-DF2 that found a state over 0.1 eV lower (3% of a mean formation energy) in 6 of them, by at most 0.8 eV. The larger ones among them had had about 50 to 65 starts on PET-MAD, where later ones have 112."], "formation_energy_eV": {"reaction": "Ru(solid) + 5 CH4(g) + 2 NH3(g) + H2O(g) → Ru(Me-amd)(CO)* + 9.5 H2(g)", "rev-vdW-DF2": 4.04, "r²SCAN+rVV10": 4.95, "optB88-vdW": 3.67, "RPBE": 6.18, "range": "2.51 eV, 53% of their mean size (1.28 eV without RPBE)", "signs": "agree"}, "in_rev-vdW-DF2": {"bonded": "Ru to 4 Al and 1 Ru; N to 1 Al (×2); C to 1 Al; O to 1 Al", "bonds_to_the_slab_Å": {"Ru1–Al(s)": [2.36, 2.42, 3.01, 3.09], "Ru1–Ru(s)": [3.12], "N6–Al(s)": [1.97], "N12–Al(s)": [1.96], "C17–Al(s)": [2.54], "O18–Al(s)": [2.0]}, "own_bonds_Å": {"Ru1–N6": 2.35, "C2–N6": 1.47, "Ru1–C7": 2.19, "N6–C7": 1.4, "C7–C8": 1.51, "Ru1–N12": 2.36, "C7–N12": 1.39, "N12–C13": 1.47, "Ru1–C17": 1.81, "C17–O18": 1.26}, "bader_charge_e": -2.8, "bader_charges_e": {"Ru1": -0.62, "C2": 0.32, "N6": -1.3, "C7": 0.69, "C8": 0.04, "N12": -1.3, "C13": 0.32, "C17": 0.38, "O18": -1.36}, "work_function_eV": {"clean": 3.36, "with_it": 3.51}, "d_band_centre_of_the_bonded_atoms_when_clean_eV": -1.24, "largest_move_of_a_slab_atom_Å": 0.24, "poses_and_their_eV_above_it_on_the_structures_mesh": [["Ru to 4 Al and 1 Ru; N to 1 Al (×2); C to 1 Al; O to 1 Al", 0.0], ["Ru to 4 Al and 1 Ru; N to 1 Al (×2)", 0.09]], "structure_Å": "Ru1 0.00 0.00 1.73; C2 -1.08 2.87 2.95; H3 -1.90 3.15 2.27; H4 -0.76 3.78 3.49; H5 -1.49 2.14 3.66; N6 0.02 2.31 2.15; C7 0.98 1.60 2.87; C8 1.12 1.82 4.35; H9 1.66 1.00 4.83; H10 1.67 2.76 4.53; H11 0.14 1.90 4.84; N12 2.05 1.10 2.13; C13 3.05 0.35 2.92; H14 3.71 1.04 3.49; H15 2.58 -0.37 3.61; H16 3.68 -0.23 2.23; C17 -0.57 -1.67 2.11; O18 -0.91 -2.88 2.01; Ru(s) 0.32 0.70 -1.30; Al(s) 2.33 1.12 0.19; Al(s) -1.80 0.27 0.13; Al(s) 0.84 -1.40 0.02; Al(s) -0.05 2.70 0.21; Al(s) -0.91 -3.73 0.21"}, "run_times": ["a search for a fragment's poses with the learned potential PET-MAD (102 atoms): 1,162 s on 16 vCPUs (Intel Xeon).", "relaxations with a learned potential, and not DFT (102 atoms): 33 s on one shared H100.", "rev-vdW-DF2 relaxation of a slab, 4 runs (84 to 102 atoms): 28 to 319 s each on 16 vCPUs (AMD EPYC, Intel Xeon).", "rev-vdW-DF2 single point on a slab, with a search for lower electronic states, 4 runs (84 to 102 atoms): 16 to 222 s each on 16 vCPUs (AMD EPYC).", "r²SCAN+rVV10 single point on a slab, with a search for lower electronic states, 2 runs (84 to 102 atoms): 105 to 115 s each on 16 vCPUs (AMD EPYC).", "optB88-vdW single point on a slab, with a search for lower electronic states, 2 runs (84 to 102 atoms): 30 to 56 s each on 16 vCPUs (AMD EPYC).", "RPBE single point on a slab, with a search for lower electronic states, 2 runs (84 to 102 atoms): 25 to 43 s each on 16 vCPUs (AMD EPYC).", "rev-vdW-DF2 force constants of an adsorbate by finite differences in the DFT code, 3 runs (102 atoms): 510 to 1,027 s each on 16 vCPUs (AMD EPYC, Intel Xeon)."]}